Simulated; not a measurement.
{"formula": "SrIr2In5", "space_group": "Immm", "property": "relaxed structure and formation energy", "method": {"name": "r²SCAN", "program": "dft", "known_error": "On alloys and other crystals with few anions or none in our tests, it missed measured formation enthalpies by 0.05 eV per atom and volumes by 1.5% on average. Its competing phases and elements may have used one too. Put on one zero, their energies agreed within 0.13 meV per atom in nine of ten, but about one magnetic run in fifty ended in another state."}, "notes": ["A learned potential took the relaxation's first steps, and DFT finished it. No distortion of lower symmetry was looked for, except any that an order of spins or orbitals brings, so the crystal may be unstable against one.", "The values with spin–orbit coupling rest on a further run, with no atom moved. All the others leave it out.", "The hull is built from a list of measured and predicted phases of these elements, in the same method. Most of those were relaxed by a learned potential and then loosely by DFT, which in a few left the potential's cell as it was.", "In our tests the cohesive energies of 22 transition metals missed by 0.4 eV per atom on average, and a compound carries its elements' errors in proportion.", "The states at the Fermi level are averaged over about 0.1 eV.", "A label such as In1 counts that element's sites, in the structure's order.", "The formation energy is relative to fcc Sr (ferromagnetic in r²SCAN, unlike the real metal; the moments lower that metal by about 8 meV per Sr atom), fcc Ir and tetragonal In.", "Our list of phases has no other structure of this formula, so none was compared."], "values": {"formation_energy_eV_per_atom": -0.394, "energy_above_hull_meV_per_atom": 23, "cohesive_energy_eV_per_atom": 3.9, "band_gap_eV": 0.0, "states_at_fermi_level_per_eV_per_atom": 0.46, "unenhanced_sommerfeld_coefficient_mJ_per_K2_per_mol_of_atoms": 1.09, "density_g_per_cm3": 9.27, "volume_Å3_per_atom": 23.43, "magnetic_order": "none", "formation_energy_with_spin_orbit_eV_per_atom": -0.385, "band_gap_with_spin_orbit_eV": 0.0, "states_at_fermi_level_with_spin_orbit_per_eV_per_atom": 0.47, "dimensions_of_bonding": 3, "is_polar": false, "nearest_neighbours_Å": {"Ir–In": 2.6, "Sr–In": 3.62}, "neighbours": {"Sr": "14 In (8 at 3.62, 2 at 3.96 and 4 at 4.15 Å), 4 Ir at 3.63 Å and 2 Sr at 4.27 Å", "Ir": "7 In (1 at 2.60, 2 at 2.68 and 4 at 2.81 Å) and 2 Sr at 3.63 Å", "In1": "2 Ir at 2.60 Å (180° apart), 8 In at 3.16 Å and 2 Sr at 3.96 Å", "In2": "3 Ir (1 at 2.68 and 2 at 2.81 Å), 6 In at 3.12 to 3.40 Å and 2 Sr at 3.62 Å"}, "lowest_mixture_of_other_formulas": [{"formula": "IrIn2", "space_group": "Fm-3m", "share_of_atoms": 0.375, "formation_energy_eV_per_atom": -0.282, "structure_is_from": "Alexandria"}, {"formula": "SrIrIn4", "space_group": "Pmma", "share_of_atoms": 0.375, "formation_energy_eV_per_atom": -0.48, "structure_is_from": "the Materials Project"}, {"formula": "SrIrIn2", "space_group": "Cmcm", "share_of_atoms": 0.25, "formation_energy_eV_per_atom": -0.525, "structure_is_from": "the Materials Project"}], "energy_above_that_mixture_meV_per_atom": 23}, "structure": {"cell": {"a": 4.271, "b": 7.929, "c": 11.071}, "sites": [["Sr", "2a", 0, 0, 0], ["Ir", "4j", 0.5, 0, 0.2655], ["In", "2d", 0.5, 0, 0.5], ["In", "8l", 0, 0.2009, 0.3464]], "relaxed_in": "r²SCAN", "before_relaxation": {"source": "a calculated one from the Alexandria database", "space_group": "Immm", "cell": {"a": 4.273, "b": 8.075, "c": 11.09}, "sites": [["Sr", "2a", 0, 0, 0], ["Ir", "4j", 0.5, 0, 0.2634], ["In", "2d", 0.5, 0, 0.5], ["In", "8l", 0, 0.2011, 0.3471]]}}, "notes_on_the_results": {"notes": ["The relaxed crystal is itself among the listed phases, one from Alexandria.", "No lower state came from starting with parallel or opposed spins."]}, "run_times": {"relaxation_and_ground_state": ["The learned potential PET-MAD, first guess at the structure, which DFT may not use (8 atoms): 13 s on 4 vCPUs (Intel Xeon).", "r²SCAN single point, 6 runs (8 atoms): from 9 s (192 k-points, light settings) to 25 s (192 k-points, spin-polarised, light settings) on 4 vCPUs (AMD EPYC), summing to 96 s.", "r²SCAN single point, 4 runs (16 atoms, 96 k-points, spin-polarised, light settings): 8 to 15 s each on 16 vCPUs (AMD EPYC), summing to 42 s.", "r²SCAN relaxation, 2 runs (8 atoms): 11 s (288 k-points, 5 steps) and 11 s (540 k-points, 4 steps) on 16 vCPUs (AMD EPYC).", "r²SCAN single point with band energies (8 atoms, 288 k-points, bands at 193 k-points): 11 s on 16 vCPUs (AMD EPYC).", "r²SCAN single point with density of states (8 atoms, 135 k-points, 1,080-point k-mesh for the density of states): 9 s on 16 vCPUs (AMD EPYC).", "r²SCAN+SOC single point with density of states (8 atoms, 135 k-points, 1,080-point k-mesh for the density of states): 22 s on 16 vCPUs (AMD EPYC).", "Together these used 36 vCPU-minutes."]}}